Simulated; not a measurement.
{"material": "amorphous La₀.₇Al₀.₃O₁.₅ on SiGe", "family": "amorphous insulators on silicon, germanium and other cubic channels", "design": {"channel": "SiGe", "host": "La", "guest": "Al", "share": 0.3, "nitrogen": 0}, "what": "one periodic stack of amorphous La₀.₇Al₀.₃O₁.₅ and SiGe(001), with two interfaces", "formula": "Al14La32Ge44O85Si44", "method": "A stack is periodic, with two abrupt interfaces on SiGe(001), and has no native oxide, interlayer, hydrogen or fixed charge. The insulator has just enough extra anions to take the electrons of the faces' cut bonds. The channel is an unstrained, ordered cell of eight atoms, and not a random alloy. The insulator was melted and quenched between the faces by the learned potential PET-MAD, with every mass set to 25 u, under restraints that keep the channel whole, its back bonds free of anions, the anions apart and the film unpolarised. Then r²SCAN relaxed it for up to about eight steps at one k-point, with the channel's inner planes held, and lined up the two sides by the potentials at their atoms. The insulator's edges are medians over 6 cells of the glass alone, which PET-MAD quenched and r²SCAN relaxed. They are from PBE0 with 1/ε∞ of exact exchange, in one snapshot of PET-MAD's zero-point and 300 K vibrations. The channel's edges are HSE06's at r²SCAN's lattice, with the valence edge raised as spin–orbit coupling raises r²SCAN's. The code is our DFT code, but for the channel's lattice and spin–orbit shift and the glass's ε∞, which are VASP's.", "check_against_measurements": {"summary": "This method failed its check, against internal photoemission from one group on 12 channels and photoemission from seven groups on silicon. Between channels, a change in the insulator's conduction edge over the channel's valence edge was 0.68 eV off (root mean square), where 0.5 was allowed and predicting no change gives 0.70. A change of insulator was 0.69 eV off for electrons, against 0.64, and 0.87 for holes, against 0.92. Without silica, both were about twice as far off as predicting no change. Against internal photoemission, the conduction edges of insulators other than silica lay 0.5 eV too low on silicon, on average, and 0.5 eV too high on germanium. Barriers for holes were 0.7 eV too high on average, and Al₂O₃'s and HfO₂'s on silicon 0.9 to 2.3 eV too high. Nine of the alloy channels weren't compared, SiGe among them. The channel's gap, which the barrier for electrons subtracts, is unchecked, as are the density, the permittivity and the bonds.", "properties": {}}, "caveats": ["The potential feels no long-range field, and it sets where the ions near the interface end up, and so the interface's dipole. Melting eight pairs again in r²SCAN moved their mean barriers by up to 0.7 eV, and the standard errors leave that out.", "A stack has a gap if r²SCAN gives it over 0.3 eV at its one k-point. The others are averaged in, and the mean is unsound if they are the majority.", "By our own rule, a cell is partly crystallised if its cations' strongest Bragg peak is over half a perfect crystal's. Glassy ones have 0.15 to 0.4 of it, and some lie between.", "The hybrid's gaps of these glasses can miss those of real films by about 2 eV either way. Silica's is 9.9 eV against a measured 8.9 (Afanas'ev and Stesmans, 2000)."], "this_stack": {"electron_barrier_ev": 2.285, "hole_barrier_ev": 2.34, "r2scan_gap_at_one_k_point_ev": 1.055}, "mean_of_all_stacks": {"electron_barrier_ev": 2.36, "hole_barrier_ev": 2.265, "percent_with_a_gap": 100.0}, "partly_crystallised": false, "strongest_bragg_peak_of_the_cations": 0.166, "mean_atom_of_the_channel_faces": {"bonds_to_insulator_anions": 2.0, "bonds_to_insulator_cations": 0.0, "bonds_along_the_face": 0.0, "share_with_under_four_bonds": 0.0}, "largest_force_left_ev_angstrom": 0.058, "quench_ps": 14.1, "structure_from_learned_potential": {"lattice_angstrom": [[11.106, 0.0, 0.0], [0.0, 11.106, 0.0], [0.0, 0.0, 32.136]], "sites_fractional": [["Si", 0.0266, 0.0172, 0.4295], ["Ge", 0.2472, 0.2371, 0.4277], ["Si", 0.9821, 0.4785, 0.4364], ["Ge", 0.2777, 0.7741, 0.4294], ["Si", 0.496, 0.9715, 0.4358], ["Ge", 0.7699, 0.2701, 0.4366], ["Si", 0.5203, 0.5284, 0.4319], ["Ge", 0.7379, 0.7338, 0.4329], ["Si", 0.119, 0.377, 0.3902], ["Ge", 0.3941, 0.1168, 0.3903], ["Si", 0.1272, 0.8772, 0.3873], ["Ge", 0.3861, 0.6292, 0.3868], ["Si", 0.6238, 0.3792, 0.3921], ["Ge", 0.8804, 0.1275, 0.3906], ["Si", 0.6226, 0.87, 0.389], ["Ge", 0.8823, 0.6189, 0.3909], ["Si", 0.0032, 0.2509, 0.3459], ["Ge", 0.2528, 0.0043, 0.3455], ["Si", 0.0036, 0.7477, 0.3469], ["Ge", 0.2468, 0.5023, 0.3471], ["Si", 0.5078, 0.2514, 0.3473], ["Ge", 0.7477, 0.0018, 0.3476], ["Si", 0.5058, 0.7522, 0.3437], ["Ge", 0.748, 0.5007, 0.3466], ["Si", 0.1223, 0.125, 0.3024], ["Ge", 0.3778, 0.375, 0.3024], ["Si", 0.1223, 0.625, 0.3024], ["Ge", 0.3778, 0.875, 0.3024], ["Si", 0.6223, 0.125, 0.3024], ["Ge", 0.8778, 0.375, 0.3024], ["Si", 0.6223, 0.625, 0.3024], ["Ge", 0.8778, 0.875, 0.3024], ["Si", 0.0027, 0.0, 0.2592], ["Ge", 0.2472, 0.25, 0.2592], ["Si", 0.0027, 0.5, 0.2592], ["Ge", 0.2472, 0.75, 0.2592], ["Si", 0.5027, 0.0, 0.2592], ["Ge", 0.7472, 0.25, 0.2592], ["Si", 0.5027, 0.5, 0.2592], ["Ge", 0.7472, 0.75, 0.2592], ["Si", 0.1223, 0.375, 0.216], ["Ge", 0.3778, 0.125, 0.216], ["Si", 0.1223, 0.875, 0.216], ["Ge", 0.3778, 0.625, 0.216], ["Si", 0.6223, 0.375, 0.216], ["Ge", 0.8778, 0.125, 0.216], ["Si", 0.6223, 0.875, 0.216], ["Ge", 0.8778, 0.625, 0.216], ["Si", 0.0027, 0.25, 0.1728], ["Ge", 0.2472, 0.0, 0.1728], ["Si", 0.0027, 0.75, 0.1728], ["Ge", 0.2472, 0.5, 0.1728], ["Si", 0.5027, 0.25, 0.1728], ["Ge", 0.7472, 0.0, 0.1728], ["Si", 0.5027, 0.75, 0.1728], ["Ge", 0.7472, 0.5, 0.1728], ["Si", 0.1223, 0.125, 0.1296], ["Ge", 0.3778, 0.375, 0.1296], ["Si", 0.1223, 0.625, 0.1296], ["Ge", 0.3778, 0.875, 0.1296], ["Si", 0.6223, 0.125, 0.1296], ["Ge", 0.8778, 0.375, 0.1296], ["Si", 0.6223, 0.625, 0.1296], ["Ge", 0.8778, 0.875, 0.1296], ["Si", 0.0035, 0.0018, 0.0871], ["Ge", 0.2489, 0.2511, 0.0855], ["Si", 0.0029, 0.5035, 0.0857], ["Ge", 0.2466, 0.751, 0.0857], ["Si", 0.5051, 0.0008, 0.0847], ["Ge", 0.7468, 0.2497, 0.0851], ["Si", 0.5078, 0.4978, 0.0875], ["Ge", 0.7464, 0.7513, 0.087], ["Si", 0.1242, 0.3817, 0.0425], ["Ge", 0.391, 0.1358, 0.0414], ["Si", 0.1201, 0.879, 0.0427], ["Ge", 0.3923, 0.6316, 0.0465], ["Si", 0.6244, 0.3772, 0.0414], ["Ge", 0.8849, 0.1295, 0.0436], ["Si", 0.629, 0.8772, 0.0418], ["Ge", 0.8803, 0.6329, 0.0438], ["Si", 0.018, 0.2428, 0.0006], ["Ge", 0.236, 0.0294, 0.0035], ["Si", 0.9794, 0.7732, 0.9996], ["Ge", 0.28, 0.4922, 0.0044], ["Si", 0.4924, 0.2767, 0.9946], ["Ge", 0.7753, 0.9885, 1.0], ["Si", 0.5319, 0.7309, 0.001], ["Ge", 0.7397, 0.5214, 0.0003], ["O", 0.6864, 0.67, 0.57], ["O", 0.1759, 0.1715, 0.5973], ["Al", 0.3346, 0.8439, 0.666], ["La", 0.3342, 0.7257, 0.8285], ["O", 0.9225, 0.1168, 0.5466], ["O", 0.4711, 0.4906, 0.6341], ["Al", 0.9524, 0.4677, 0.639], ["O", 0.1511, 0.6561, 0.5501], ["O", 0.4667, 0.7824, 0.9593], ["O", 0.2696, 0.9958, 0.9509], ["O", 0.6083, 0.3986, 0.8764], ["O", 0.2337, 0.4465, 0.5959], ["Al", 0.1358, 0.3252, 0.5872], ["La", 0.3947, 0.4186, 0.9057], ["O", 0.3292, 0.7814, 0.6159], ["O", 0.3525, 0.5786, 0.7634], ["O", 0.7946, 0.794, 0.4793], ["O", 0.7078, 0.3934, 0.5764], ["La", 0.598, 0.5239, 0.5306], ["O", 0.9702, 0.2873, 0.9556], ["La", 0.7486, 0.107, 0.7991], ["La", 0.5138, 0.062, 0.8887], ["O", 0.4133, 0.0844, 0.7334], ["O", 0.5362, 0.0752, 0.8184], ["La", 0.5323, 0.6968, 0.7422], ["O", 0.8971, 0.4131, 0.878], ["La", 0.9813, 0.3752, 0.8075], ["O", 0.6295, 0.6153, 0.4518], ["O", 0.1018, 0.5457, 0.8242], ["O", 0.4359, 0.3786, 0.5496], ["La", 0.3263, 0.3791, 0.7354], ["O", 0.7666, 0.3156, 0.8031], ["Al", 0.2989, 0.1408, 0.63], ["La", 0.1514, 0.1638, 0.9097], ["O", 0.2294, 0.724, 0.4787], ["O", 0.9977, 0.3414, 0.6119], ["O", 0.2212, 0.7802, 0.6981], ["O", 0.9838, 0.7925, 0.7307], ["O", 0.13, 0.9118, 0.548], ["La", 0.8687, 0.3147, 0.5428], ["O", 0.8674, 0.941, 0.8199], ["O", 0.5709, 0.0235, 0.4745], ["La", 0.5939, 0.4035, 0.8008], ["O", 0.1908, 0.3721, 0.9099], ["O", 0.0368, 0.0101, 0.8824], ["O", 0.9524, 0.1663, 0.768], ["O", 0.2908, 0.0636, 0.8052], ["Al", 0.5513, 0.1583, 0.7133], ["La", 0.3197, 0.8288, 0.5412], ["O", 0.9198, 0.5671, 0.7628], ["O", 0.666, 0.6038, 0.8094], ["O", 0.6664, 0.7909, 0.8967], ["O", 0.3557, 0.2001, 0.8796], ["O", 0.3899, 0.8784, 0.4514], ["O", 0.1305, 0.1201, 0.4407], ["O", 0.7327, 0.2221, 0.4877], ["O", 0.7712, 0.7662, 0.6437], ["O", 0.2604, 0.565, 0.9563], ["Al", 0.8201, 0.7183, 0.594], ["O", 0.1812, 0.6991, 0.8841], ["O", 0.4668, 0.6223, 0.886], ["O", 0.1246, 0.1445, 0.9892], ["O", 0.0449, 0.5471, 0.4746], ["La", 0.5503, 0.7099, 0.6262], ["O", 0.9851, 0.9699, 0.4747], ["O", 0.2599, 0.2144, 0.6797], ["O", 0.3745, 0.3242, 0.8027], ["O", 0.9047, 0.0758, 0.6655], ["La", 0.7239, 0.5845, 0.8807], ["La", 0.2374, 0.4931, 0.5083], ["La", 0.4763, 0.1846, 0.5249], ["O", 0.3849, 0.3761, 0.9832], ["O", 0.3367, 0.0356, 0.5269], ["La", 0.0734, 0.0163, 0.8061], ["O", 0.7934, 0.4842, 0.9504], ["La", 0.1408, 0.67, 0.6211], ["O", 0.6352, 0.577, 0.6895], ["O", 0.4727, 0.8041, 0.6869], ["O", 0.8861, 0.8385, 0.5655], ["O", 0.1227, 0.3767, 0.745], ["O", 0.0448, 0.7032, 0.9623], ["O", 0.134, 0.2186, 0.8358], ["O", 0.4232, 0.6119, 0.5601], ["O", 0.286, 0.269, 0.4798], ["O", 0.8429, 0.412, 0.6734], ["O", 0.7257, 0.1079, 0.8742], ["La", 0.8353, 0.6314, 0.6962], ["O", 0.4443, 0.4867, 0.4717], ["Al", 0.2931, 0.2106, 0.8279], ["La", 0.147, 0.1115, 0.5173], ["O", 0.3038, 0.9997, 0.6588], ["Al", 0.4293, 0.0104, 0.785], ["Al", 0.5677, 0.0775, 0.6118], ["O", 0.0979, 0.329, 0.5342], ["La", 0.119, 0.6139, 0.7478], ["O", 0.4124, 0.8648, 0.8829], ["Al", 0.3878, 0.4752, 0.5894], ["La", 0.7606, 0.2787, 0.9144], ["La", 0.7325, 0.9491, 0.681], ["Al", 0.2743, 0.0751, 0.7066], ["O", 0.5391, 0.3123, 0.7249], ["O", 0.6583, 0.0663, 0.7362], ["O", 0.5891, 0.9275, 0.6242], ["O", 0.8826, 0.3825, 0.4562], ["La", 0.9961, 0.9995, 0.6041], ["O", 0.1355, 0.0156, 0.7225], ["O", 0.6436, 0.0999, 0.5637], ["La", 0.841, 0.7495, 0.791], ["O", 0.05, 0.8508, 0.6475], ["O", 0.43, 0.1517, 0.6018], ["La", 0.9981, 0.2259, 0.7038], ["La", 0.8484, 0.9276, 0.8948], ["Al", 0.0675, 0.6859, 0.8464], ["La", 0.0383, 0.4942, 0.9232], ["O", 0.9175, 0.5947, 0.6069], ["O", 0.1233, 0.7866, 0.8079], ["La", 0.2445, 0.781, 0.9416], ["O", 0.4345, 0.853, 0.784], ["O", 0.7218, 0.7902, 0.7348], ["La", 0.0149, 0.7628, 0.5084], ["O", 0.6035, 0.1533, 0.6603], ["O", 0.7426, 0.05, 0.9515], ["O", 0.6243, 0.6282, 0.9837], ["O", 0.9174, 0.7007, 0.8646], ["O", 0.8839, 0.8723, 0.9804], ["Al", 0.0879, 0.8709, 0.7004], ["La", 0.7651, 0.9991, 0.5147], ["La", 0.6394, 0.3824, 0.6526], ["O", 0.5441, 0.2404, 0.9494], ["O", 0.0536, 0.5458, 0.673], ["Al", 0.5144, 0.763, 0.9057]]}, "structure_after_r2scan": {"lattice_angstrom": [[11.106, 0.0, 0.0], [0.0, 11.106, 0.0], [0.0, 0.0, 32.136]], "sites_fractional": [["Si", 0.0203, 0.0135, 0.4278], ["Ge", 0.2392, 0.2328, 0.4277], ["Si", 0.9767, 0.4758, 0.4344], ["Ge", 0.2715, 0.7715, 0.4289], ["Si", 0.4898, 0.969, 0.4338], ["Ge", 0.7638, 0.2684, 0.4349], ["Si", 0.5134, 0.5237, 0.4305], ["Ge", 0.7297, 0.7288, 0.4319], ["Si", 0.1163, 0.3737, 0.3897], ["Ge", 0.3882, 0.1175, 0.3902], ["Si", 0.1234, 0.874, 0.3866], ["Ge", 0.3806, 0.6282, 0.3863], ["Si", 0.6194, 0.3764, 0.391], ["Ge", 0.875, 0.1257, 0.3899], ["Si", 0.6189, 0.8672, 0.3881], ["Ge", 0.8779, 0.6188, 0.3902], ["Si", 0.0003, 0.2484, 0.3454], ["Ge", 0.2504, 0.0018, 0.3452], ["Si", 0.0007, 0.7459, 0.3461], ["Ge", 0.2445, 0.4993, 0.3465], ["Si", 0.5042, 0.249, 0.3466], ["Ge", 0.7451, 0.9986, 0.3467], ["Si", 0.5023, 0.7498, 0.3432], ["Ge", 0.7455, 0.4984, 0.3461], ["Si", 0.1223, 0.125, 0.3024], ["Ge", 0.3778, 0.375, 0.3024], ["Si", 0.1223, 0.625, 0.3024], ["Ge", 0.3778, 0.875, 0.3024], ["Si", 0.6223, 0.125, 0.3024], ["Ge", 0.8778, 0.375, 0.3024], ["Si", 0.6223, 0.625, 0.3024], ["Ge", 0.8778, 0.875, 0.3024], ["Si", 0.0027, 0.0, 0.2592], ["Ge", 0.2472, 0.25, 0.2592], ["Si", 0.0027, 0.5, 0.2592], ["Ge", 0.2472, 0.75, 0.2592], ["Si", 0.5027, 0.0, 0.2592], ["Ge", 0.7472, 0.25, 0.2592], ["Si", 0.5027, 0.5, 0.2592], ["Ge", 0.7472, 0.75, 0.2592], ["Si", 0.1223, 0.375, 0.216], ["Ge", 0.3778, 0.125, 0.216], ["Si", 0.1223, 0.875, 0.216], ["Ge", 0.3778, 0.625, 0.216], ["Si", 0.6223, 0.375, 0.216], ["Ge", 0.8778, 0.125, 0.216], ["Si", 0.6223, 0.875, 0.216], ["Ge", 0.8778, 0.625, 0.216], ["Si", 0.0027, 0.25, 0.1728], ["Ge", 0.2472, 0.0, 0.1728], ["Si", 0.0027, 0.75, 0.1728], ["Ge", 0.2472, 0.5, 0.1728], ["Si", 0.5027, 0.25, 0.1728], ["Ge", 0.7472, 0.0, 0.1728], ["Si", 0.5027, 0.75, 0.1728], ["Ge", 0.7472, 0.5, 0.1728], ["Si", 0.1223, 0.125, 0.1296], ["Ge", 0.3778, 0.375, 0.1296], ["Si", 0.1223, 0.625, 0.1296], ["Ge", 0.3778, 0.875, 0.1296], ["Si", 0.6223, 0.125, 0.1296], ["Ge", 0.8778, 0.375, 0.1296], ["Si", 0.6223, 0.625, 0.1296], ["Ge", 0.8778, 0.875, 0.1296], ["Si", 0.0022, 0.0018, 0.0872], ["Ge", 0.2478, 0.2506, 0.0857], ["Si", 0.0014, 0.5034, 0.086], ["Ge", 0.2456, 0.7514, 0.086], ["Si", 0.5032, 0.0012, 0.085], ["Ge", 0.7458, 0.2501, 0.0857], ["Si", 0.5056, 0.4986, 0.0876], ["Ge", 0.7451, 0.7512, 0.0868], ["Si", 0.1197, 0.3786, 0.0428], ["Ge", 0.3862, 0.1324, 0.0411], ["Si", 0.1165, 0.8757, 0.0428], ["Ge", 0.3867, 0.6294, 0.0463], ["Si", 0.6212, 0.3752, 0.042], ["Ge", 0.8801, 0.1274, 0.0441], ["Si", 0.6232, 0.8753, 0.0418], ["Ge", 0.8771, 0.6297, 0.0435], ["Si", 0.0144, 0.2377, 0.001], ["Ge", 0.232, 0.024, 0.0033], ["Si", 0.974, 0.7715, 0.9996], ["Ge", 0.273, 0.4895, 0.0049], ["Si", 0.4862, 0.2756, 0.9959], ["Ge", 0.7699, 0.9862, 0.0006], ["Si", 0.5256, 0.7278, 0.0009], ["Ge", 0.7345, 0.5181, 0.0004], ["O", 0.669, 0.6631, 0.5683], ["O", 0.1589, 0.1609, 0.597], ["Al", 0.3168, 0.8321, 0.6656], ["La", 0.319, 0.7074, 0.8277], ["O", 0.9072, 0.1064, 0.5453], ["O", 0.4541, 0.4814, 0.6328], ["Al", 0.9333, 0.4564, 0.638], ["O", 0.1361, 0.6491, 0.5489], ["O", 0.4583, 0.7743, 0.9589], ["O", 0.2602, 0.989, 0.9506], ["O", 0.5955, 0.3865, 0.8766], ["O", 0.2155, 0.4377, 0.5957], ["Al", 0.1189, 0.3148, 0.5873], ["La", 0.386, 0.4051, 0.9056], ["O", 0.3123, 0.768, 0.6158], ["O", 0.3365, 0.5672, 0.7637], ["O", 0.7839, 0.7896, 0.4783], ["O", 0.6913, 0.3847, 0.5739], ["La", 0.5808, 0.5142, 0.5304], ["O", 0.9632, 0.2779, 0.9561], ["La", 0.7343, 0.096, 0.7992], ["La", 0.4985, 0.0473, 0.888], ["O", 0.3984, 0.0697, 0.7325], ["O", 0.5198, 0.0603, 0.8178], ["La", 0.5148, 0.6859, 0.7414], ["O", 0.8858, 0.4021, 0.8783], ["La", 0.9668, 0.3631, 0.8072], ["O", 0.6232, 0.6095, 0.4502], ["O", 0.0867, 0.5353, 0.8223], ["O", 0.4162, 0.369, 0.5489], ["La", 0.3088, 0.3669, 0.7366], ["O", 0.752, 0.3045, 0.8032], ["Al", 0.282, 0.1291, 0.6296], ["La", 0.1359, 0.1553, 0.9097], ["O", 0.2222, 0.7218, 0.4779], ["O", 0.9808, 0.3292, 0.612], ["O", 0.2034, 0.7683, 0.6976], ["O", 0.9659, 0.7826, 0.7304], ["O", 0.1151, 0.9049, 0.5479], ["La", 0.855, 0.3058, 0.5426], ["O", 0.8533, 0.9299, 0.82], ["O", 0.5629, 0.0202, 0.473], ["La", 0.5784, 0.3916, 0.8004], ["O", 0.1813, 0.3642, 0.9097], ["O", 0.0214, 0.0014, 0.883], ["O", 0.9374, 0.1536, 0.7684], ["O", 0.2752, 0.0543, 0.804], ["Al", 0.5338, 0.1474, 0.7127], ["La", 0.3041, 0.821, 0.5419], ["O", 0.902, 0.557, 0.7621], ["O", 0.6463, 0.592, 0.8091], ["O", 0.6525, 0.7797, 0.8955], ["O", 0.3417, 0.1863, 0.8796], ["O", 0.385, 0.8749, 0.4488], ["O", 0.1243, 0.1147, 0.4393], ["O", 0.7242, 0.2201, 0.4854], ["O", 0.7551, 0.7562, 0.6422], ["O", 0.2462, 0.5596, 0.9572], ["Al", 0.8036, 0.7079, 0.5926], ["O", 0.1639, 0.6812, 0.8837], ["O", 0.4511, 0.609, 0.8866], ["O", 0.122, 0.1411, 0.9902], ["O", 0.0371, 0.5438, 0.4732], ["La", 0.5345, 0.6989, 0.626], ["O", 0.977, 0.9635, 0.4724], ["O", 0.2442, 0.2022, 0.6795], ["O", 0.361, 0.3131, 0.8038], ["O", 0.8878, 0.0622, 0.6651], ["La", 0.7127, 0.5718, 0.8798], ["La", 0.2272, 0.4858, 0.5092], ["La", 0.4617, 0.1763, 0.5239], ["O", 0.3797, 0.3751, 0.9845], ["O", 0.3226, 0.0261, 0.5241], ["La", 0.0584, 0.0047, 0.8059], ["O", 0.7826, 0.4766, 0.9505], ["La", 0.1222, 0.6579, 0.6203], ["O", 0.6156, 0.5689, 0.6876], ["O", 0.4561, 0.7959, 0.6863], ["O", 0.8723, 0.8264, 0.564], ["O", 0.1055, 0.3644, 0.7445], ["O", 0.0342, 0.704, 0.9609], ["O", 0.1201, 0.2079, 0.836], ["O", 0.4022, 0.6006, 0.5583], ["O", 0.275, 0.2642, 0.4796], ["O", 0.8214, 0.4035, 0.6718], ["O", 0.7093, 0.095, 0.8745], ["La", 0.8174, 0.6212, 0.6949], ["O", 0.4363, 0.48, 0.4698], ["Al", 0.2789, 0.1987, 0.8282], ["La", 0.1327, 0.1035, 0.517], ["O", 0.2854, 0.9875, 0.6578], ["Al", 0.4122, 0.9971, 0.7844], ["Al", 0.5505, 0.0674, 0.6108], ["O", 0.083, 0.3202, 0.5341], ["La", 0.1005, 0.6034, 0.7466], ["O", 0.3959, 0.8498, 0.8827], ["Al", 0.3697, 0.4653, 0.5889], ["La", 0.7495, 0.2668, 0.9148], ["La", 0.7122, 0.9386, 0.6803], ["Al", 0.2582, 0.0622, 0.7061], ["O", 0.5204, 0.3016, 0.724], ["O", 0.6441, 0.0605, 0.7358], ["O", 0.5734, 0.9178, 0.6228], ["O", 0.8753, 0.381, 0.4531], ["La", 0.9776, 0.9873, 0.6035], ["O", 0.1192, 0.0035, 0.722], ["O", 0.6268, 0.09, 0.5624], ["La", 0.8242, 0.7395, 0.7902], ["O", 0.0327, 0.8384, 0.6469], ["O", 0.4118, 0.1393, 0.6006], ["La", 0.9818, 0.2115, 0.7034], ["La", 0.8345, 0.9161, 0.8947], ["Al", 0.0523, 0.6743, 0.8452], ["La", 0.0304, 0.4891, 0.9218], ["O", 0.8999, 0.5828, 0.6053], ["O", 0.1074, 0.7759, 0.8074], ["La", 0.2345, 0.7739, 0.9391], ["O", 0.415, 0.8395, 0.7839], ["O", 0.7038, 0.7793, 0.734], ["La", 0.0032, 0.757, 0.5073], ["O", 0.584, 0.1424, 0.6596], ["O", 0.7372, 0.0465, 0.9521], ["O", 0.6217, 0.6279, 0.9847], ["O", 0.9026, 0.688, 0.8637], ["O", 0.8761, 0.8693, 0.9815], ["Al", 0.0701, 0.8597, 0.6999], ["La", 0.7524, 0.9913, 0.5137], ["La", 0.6197, 0.3724, 0.6527], ["O", 0.5358, 0.2363, 0.9508], ["O", 0.0342, 0.5347, 0.6721], ["Al", 0.5013, 0.75, 0.905]]}, "definitions": "The barrier for holes is the channel's valence edge less the insulator's, and that for electrons is the insulator's conduction edge less the channel's. By our own rule, the glass's valence edge passes over one filled level for every 20 anions, which in oxides usually puts it 0.2 to 0.7 eV under the highest, and with nitrogen can put it further. Its conduction edge passes over up to as many empty levels that are spread over fewer than ten atoms.", "run_times": ["r²SCAN and HSE06 on the channel's crystal in our DFT code (8 atoms): 40 s on 16 vCPUs (AMD EPYC).", "melt, quench and vibrations of the glass with PET-MAD, 6 runs (100 atoms): 1,392 to 1,941 s each on 4 vCPUs (AMD EPYC).", "r²SCAN relaxation of the glass in our DFT code, 6 runs (100 atoms): 110 to 1,092 s each on 16 vCPUs (AMD EPYC, Intel Xeon).", "levels of the glass in our DFT code, once with HSE06 and twice with dielectric-dependent PBE0, 6 runs (100 atoms): 223 to 820 s each on 16 vCPUs (AMD EPYC, Intel Xeon).", "melt and quench of the insulator on the channel with PET-MAD, 10 runs (219 atoms): 545 to 1,950 s each on 16 vCPUs (AMD EPYC, Intel Xeon).", "r²SCAN relaxation of the stack in our DFT code, 10 runs (219 atoms): 144 to 429 s each on 16 vCPUs (AMD EPYC, Intel Xeon)."]}